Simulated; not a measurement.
{"formula": "Zr3Al", "space_group": "Pm-3m", "property": "the elastic constants, and the bulk, shear and Young's moduli", "method": {"name": "small strains, starting from the crystal as relaxed in PBEsol", "program": "our DFT code", "run_in": "PBEsol", "as_run": ["Our DFT code strained the relaxed crystal, in PBEsol."], "in_general": "The cell is strained slightly along each independent direction, its atoms are relaxed, and the elastic constants are read from the stresses, in the ground state's own method and magnetic order. The moduli are Hill's means for a dense polycrystal at 0 K. They say how a perfect crystal gives at first, and nothing of when it yields or breaks. Our DFT code, VASP or ABINIT gives the forces and stresses, and our own scripts fit the constants to them. Outside our DFT code they also relax the atoms, and they correct VASP's stress for its cutoff."}, "notes": ["Our DFT code strained the relaxed crystal, in PBEsol."], "structure": {"cell": {"a": 4.329}, "sites": [["Zr", "3c", 0, 0.5, 0.5], ["Al", "1a", 0, 0, 0]], "relaxed_in": "PBEsol", "starting_structure": "a calculated one from the Materials Project"}, "values": {"bulk_modulus_in_GPa": 107, "shear_modulus_in_GPa": 59, "Young's_modulus_in_GPa": 149}, "notes_on_the_results": {"notes": ["Elastic constants in GPa (atoms relaxed under strains of about 2%): C₁₁ = 157, C₁₂ = 81.8, C₄₄ = 79.4.", "A polycrystal, by Hill's mean: bulk modulus 107 GPa, shear modulus 58.8 GPa, Young's modulus 149 GPa, Poisson's ratio 0.27."]}, "run_times": {"this_calculation": ["Our DFT code, PBEsol relaxation in a fixed cell for the elastic constants, 2 runs (4 atoms, 17×17×17 k-mesh, 1 step): 6 to 7 s each on 16 vCPUs (Intel Xeon)."]}}